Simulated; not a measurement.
{"material": "amorphous Ge₂₅Se₅₀Te₂₅", "nominal_atomic_percent": {"Ge": 25.0, "Se": 50.0, "Te": 25.0}, "how_its_cells_were_made": "A learned potential (a NEP) cooled 6 melts of about 100 atoms (starting temperature 1200 K) at 0.7 K/ps, under 0.3 GPa, and another, PET-MAD, annealed them. VASP, in r²SCAN+rVV10 without spin, then relaxed each glass's atoms and volume at 0 K. The melts were cooled under a load, which was chosen to bring six trial glasses near their measured densities. So fast a quench leaves more disorder than a real glass has, and the composition may really crystallise or unmix.", "cell": "Number 3 of 6. One cell's values scatter about the glass's.", "atoms_in_the_cell": {"Ge": 25, "Se": 50, "Te": 25}, "structure": {"method": "A learned potential's quench, last relaxed in r²SCAN+rVV10 by our DFT code.", "cubic_cell_side_angstrom": 14.828, "positions_angstrom": {"Ge": [[1.37, 12.19, 12.52], [11.7, 3.28, 9.96], [10.4, 12.82, 9.6], [2.18, 9.85, 5.29], [3.19, 4.95, 8.49], [8.08, 11.75, 7.89], [5.78, 9.89, 14.03], [14.29, 5.86, 3.42], [11.74, 0.53, 7.72], [6.41, 12.2, 1.95], [8.3, 7.29, 13.53], [4.41, 1.61, 8.64], [3.93, 0.24, 2.0], [2.76, 13.85, 10.28], [0.52, 7.04, 6.82], [5.93, 6.6, 7.65], [11.74, 2.33, 2.02], [12.12, 1.16, 4.78], [5.64, 10.15, 6.8], [14.55, 10.8, 14.76], [8.82, 10.31, 2.72], [4.14, 4.19, 14.55], [1.35, 12.46, 2.87], [2.35, 3.58, 2.63], [4.59, 7.25, 13.15]], "Se": [[6.54, 6.05, 12.49], [14.66, 10.26, 5.49], [7.13, 11.69, 5.73], [2.09, 11.56, 10.34], [6.46, 9.94, 2.72], [5.02, 14.42, 9.78], [4.57, 9.35, 12.03], [6.38, 2.62, 7.75], [0.96, 4.88, 7.76], [3.4, 1.76, 3.77], [4.08, 7.06, 9.12], [1.97, 10.53, 14.12], [2.28, 14.4, 12.55], [13.39, 6.72, 5.47], [13.01, 3.84, 0.73], [8.09, 9.68, 13.52], [1.08, 7.4, 2.52], [10.35, 11.04, 8.01], [11.15, 3.23, 4.14], [10.29, 12.06, 11.84], [5.49, 12.2, 14.57], [10.72, 14.37, 5.83], [2.47, 7.49, 5.53], [0.4, 3.76, 3.99], [5.28, 13.7, 3.41], [13.05, 0.45, 2.74], [6.52, 10.33, 9.01], [13.58, 1.59, 6.64], [7.46, 4.3, 0.95], [13.37, 8.71, 14.66], [0.67, 13.88, 4.68], [2.01, 3.03, 0.39], [10.16, 2.05, 8.64], [12.36, 5.8, 1.97], [8.73, 12.65, 2.25], [13.96, 2.45, 9.89], [10.04, 8.7, 10.3], [1.95, 14.01, 1.19], [2.92, 5.66, 12.84], [3.41, 10.99, 6.99], [4.94, 8.09, 0.52], [1.28, 0.14, 8.74], [8.39, 13.89, 8.86], [14.07, 11.7, 2.07], [3.39, 3.22, 10.12], [10.29, 9.33, 1.06], [12.47, 13.95, 9.47], [13.86, 12.3, 13.01], [2.87, 10.63, 3.13], [6.12, 8.04, 5.76]], "Te": [[8.33, 2.77, 12.11], [1.04, 7.72, 10.78], [0.26, 12.43, 6.77], [7.92, 6.12, 9.19], [13.86, 6.05, 11.78], [4.04, 5.59, 2.96], [9.8, 5.73, 7.15], [10.59, 14.55, 14.11], [11.92, 5.69, 8.88], [9.5, 1.47, 1.1], [11.89, 10.13, 11.33], [11.94, 8.73, 3.0], [14.65, 8.81, 8.61], [2.77, 0.88, 6.79], [14.67, 3.45, 12.1], [10.99, 3.25, 12.49], [6.43, 4.25, 3.24], [4.93, 4.28, 6.45], [4.79, 2.13, 12.87], [0.55, 7.16, 0.05], [8.44, 14.8, 12.47], [9.8, 9.13, 4.78], [8.86, 6.48, 1.12], [10.19, 6.65, 11.83], [5.77, 0.91, 0.3]]}}, "density": {"method": "The volume that VASP's r²SCAN+rVV10 gave after the learned potential's quench.", "known_error": "It was about 4% under the measured density in 32 chalcogenide glasses and films.", "g_per_cm3": 4.56}, "thermal_conductivity": {"method": "Calculated by the harmonic theory of Allen and Feldman, in r²SCAN+rVV10 without spin, by our plane-wave PAW DFT code. That relaxed the cell's atoms again at its volume, to 0.003 eV/Å, and found its force constants by perturbation theory, at 300 eV and Γ. They were interpolated to 4×4×4 wavevectors, with the long-ranged forces of the Born charges. A mode's diffusivity sums its couplings to the others by the heat flux, and we gave that sum's delta function a Gaussian's standard deviation of 0.35 meV, which is four spacings of the lower half of the modes. The modes have Bose–Einstein statistics, and the structure is frozen at every temperature. Anharmonicity, the long free paths of sound waves, any electrons' heat and a film's interfaces are left out.", "known_error": "It usually reads low, and it failed its check on changes. For about 35 chalcogenide glasses and films at room temperature, it gave a median of about 0.75 of the measured value, and 0.6 to 1.15 for eight in ten. Most bulk selenides read about 0.7, as did Ge₂Sb₂Te₅, the best-measured film, while one laboratory's films and two Te-rich glasses mostly read high. It followed the changes among bulk Ge–Ga–Se glasses, but among like tellurides it did worse than assuming none. Other temperatures are unchecked, and many such glasses soften or crystallise below 600 K.", "at_300_k_w_per_m_k": 0.131, "along_x_y_and_z_at_300_k_w_per_m_k": [0.103, 0.158, 0.131], "by_temperature_w_per_m_k": {"100 K": 0.119, "150 K": 0.126, "200 K": 0.128, "250 K": 0.13, "300 K": 0.131, "400 K": 0.131, "500 K": 0.132, "600 K": 0.132}}, "dielectric_response": {"method": "Perturbation theory in r²SCAN+rVV10 by our DFT code, on one shifted k-point, with the ions' part from the harmonic modes at Γ. One soft mode can dominate that part in a cell.", "known_error": "These weren't checked against measurements, and defect levels in a quenched cell's gap can inflate them. In 99 chalcogenide cells the electronic constant was a median 6% above that of a method in VASP, and the static one 9%.", "electronic_dielectric_constant": 8.37, "static_dielectric_constant": 11.7, "mean_born_charges_e": {"Ge": 2.4, "Se": -1.22, "Te": 0.04}}, "run_times": ["r²SCAN+rVV10 relaxation, perturbation theory with a field and Allen–Feldman sums in our DFT code (100 atoms): 3,519 s on 16 vCPUs (AMD EPYC)."]}